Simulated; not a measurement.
{"material": "amorphous Si₇₀B₃₀ oxide", "nominal_atomic_percent": {"B": 10.53, "O": 64.91, "Si": 24.56}, "how_its_cells_were_made": "The learned potential PET-MAD-S 1.6 cooled 6 melts of about 98 atoms (starting temperature 4400 to 4500 K) at 120 K/ps, with its pressure corrected to DFT's, to 45% of their starting temperature, and then to 300 K in a few ps. VASP, in r²SCAN+rVV10 without spin, then relaxed each glass's atoms and volume at 0 K. Springs kept the hot anions from pairing. So fast a quench leaves more disorder than a real glass has, and the composition may really crystallise or unmix.", "caution": "Some of these results are doubtful; see the notes after them.", "cell": "Number 5 of 6. One cell's values scatter about the glass's.", "atoms_in_the_cell": {"B": 12, "O": 66, "Si": 24}, "structure": {"method": "A learned potential's quench, last relaxed in r²SCAN+rVV10 by our DFT code.", "cubic_cell_side_angstrom": 11.284, "positions_angstrom": {"B": [[0.08, 0.28, 4.94], [10.94, 8.01, 9.42], [0.05, 9.15, 5.34], [5.05, 7.05, 7.31], [5.54, 2.84, 0.62], [5.63, 6.55, 2.92], [7.81, 0.59, 10.74], [9.02, 8.31, 5.78], [0.81, 10.21, 9.81], [1.67, 6.43, 8.99], [1.68, 1.21, 9.51], [1.64, 9.02, 0.69]], "O": [[7.72, 6.31, 8.67], [5.67, 5.37, 3.6], [9.17, 3.75, 1.14], [4.63, 0.6, 5.67], [3.87, 10.21, 3.66], [0.84, 7.91, 0.78], [7.91, 8.0, 5.08], [9.18, 7.97, 7.09], [4.67, 5.88, 7.87], [5.36, 5.94, 10.41], [5.71, 1.97, 11.06], [5.82, 9.58, 5.33], [3.54, 0.52, 1.61], [8.7, 1.35, 0.17], [8.88, 1.89, 7.33], [0.1, 9.27, 9.14], [0.87, 3.34, 2.79], [7.3, 10.74, 0.03], [3.37, 4.22, 3.11], [1.67, 5.93, 7.73], [9.98, 9.02, 5.13], [5.84, 7.72, 3.55], [1.0, 1.12, 1.37], [2.61, 9.24, 1.61], [5.53, 10.77, 7.8], [1.85, 5.64, 5.17], [0.84, 0.17, 9.22], [7.62, 0.9, 9.41], [6.08, 0.24, 3.53], [5.39, 3.79, 1.49], [0.75, 1.03, 4.01], [4.78, 8.23, 7.97], [2.6, 1.07, 10.51], [9.49, 4.93, 10.09], [3.84, 3.94, 9.35], [1.66, 5.4, 1.36], [5.55, 2.79, 3.94], [1.66, 2.39, 8.8], [7.25, 8.9, 8.58], [10.19, 0.71, 5.48], [2.96, 3.76, 6.89], [10.01, 1.7, 2.49], [2.81, 6.35, 9.77], [5.69, 7.04, 6.11], [0.47, 6.84, 3.16], [0.82, 8.03, 5.46], [6.31, 1.93, 7.35], [5.36, 6.55, 1.59], [0.64, 10.37, 5.29], [7.68, 5.77, 0.51], [6.77, 8.13, 0.06], [9.42, 4.86, 7.43], [1.45, 9.96, 10.99], [2.73, 2.99, 0.95], [9.57, 3.36, 5.24], [0.51, 6.96, 9.47], [7.75, 1.57, 4.94], [0.43, 3.94, 6.56], [9.59, 7.86, 9.6], [5.2, 9.79, 1.4], [3.88, 1.56, 8.0], [5.17, 9.7, 10.08], [7.47, 2.13, 2.35], [10.51, 5.87, 5.25], [7.6, 3.59, 8.89], [10.33, 6.06, 1.05]], "Si": [[7.6, 2.07, 8.31], [3.8, 10.26, 2.04], [6.3, 6.6, 0.28], [5.07, 10.79, 4.57], [5.69, 9.4, 8.59], [9.17, 5.16, 0.37], [8.4, 7.78, 8.5], [9.11, 1.88, 5.73], [6.31, 8.07, 5.05], [6.74, 1.7, 3.71], [3.11, 2.94, 8.29], [6.13, 9.63, 0.1], [2.15, 4.03, 2.05], [1.79, 4.81, 6.57], [4.97, 4.02, 3.08], [0.6, 6.6, 4.74], [5.09, 0.89, 7.2], [8.55, 4.9, 8.77], [10.27, 4.52, 6.12], [0.32, 1.81, 2.68], [2.48, 1.39, 0.77], [4.18, 5.54, 9.38], [8.84, 2.22, 1.51], [0.5, 6.54, 1.58]]}}, "density": {"method": "The volume that VASP's r²SCAN+rVV10 gave after the learned potential's quench.", "known_error": "It was 4% from the measured density (root mean square) in 45 oxide glasses and dense films.", "g_per_cm3": 2.15}, "thermal_conductivity": {"method": "Calculated by the harmonic theory of Allen and Feldman, in r²SCAN+rVV10 without spin, by our plane-wave PAW DFT code. That relaxed the cell's atoms again at its volume, to 0.003 eV/Å, and found its force constants by perturbation theory, at 500 eV and Γ. They were interpolated to 4×4×4 wavevectors, with the long-ranged forces of the Born charges. A mode's diffusivity sums its couplings to the others by the heat flux, and we gave that sum's delta function a Gaussian's standard deviation of 1.6 meV, which is four spacings of the lower half of the modes. The modes have Bose–Einstein statistics, and the structure is frozen at every temperature. Anharmonicity, the long free paths of sound waves, any electrons' heat and a film's interfaces are left out.", "known_error": "It usually reads low, and it failed its check on films. For about 55 bulk oxide glasses at room temperature, it gave a median 0.8 of the measured value, and 0.65 to 1.1 for eight in ten. About a quarter of those were measured as diffusivities, which we multiplied by our own heat capacities. For 19 oxide and nitride films the median was 0.8 too, but that range was 0.5 to 1.6, and it predicted the changes between one laboratory's films no better than assuming none. In–Zn and In–Ga–Zn oxides read 0.45 to 0.75, and no oxide of Hf or Zr could be checked. Other temperatures are nearly unchecked, and the cold values can be much lower still, as Si₃N₄'s was at 100 K.", "at_300_k_w_per_m_k": 0.869, "along_x_y_and_z_at_300_k_w_per_m_k": [0.771, 1.07, 0.769], "by_temperature_w_per_m_k": {"100 K": 0.429, "150 K": 0.596, "200 K": 0.715, "250 K": 0.803, "300 K": 0.869, "400 K": 0.963, "500 K": 1.02, "600 K": 1.07}}, "dielectric_response": {"method": "Perturbation theory in r²SCAN+rVV10 by our DFT code, on a shifted 2×2×2 mesh, with the ions' part from the harmonic modes at Γ. One soft mode can dominate that part in a cell.", "known_error": "These weren't themselves checked against measurements. In 356 oxide cells both constants were a median 2% above those of a method in VASP, whose static constant erred by about 25% against measured oxides. That one was 1.6 to 1.8 times too high for five of nine films with much La or Zr, and only 0.4 to 0.6 of the four highest measured constants, those of Nb₂O₅, SrTa₂O₆, LaLuO₃ and a bismuth borate.", "electronic_dielectric_constant": 2.17, "static_dielectric_constant": 3.75, "mean_born_charges_e": {"B": 2.24, "O": -1.6, "Si": 3.27}}, "notes_on_the_results": {"caution": ["In this cell, as last relaxed in r²SCAN+rVV10 by our DFT code, boron has only two neighbours within 2 Å at 1 of 12 sites. The learned potential's fast quench often leaves such atoms, which a real glass needn't have. In r²SCAN+rVV10, cells with them typically have a harmonic mode at 1,800 to 2,100 cm⁻¹, which cells without them lack."]}, "run_times": ["r²SCAN+rVV10 relaxation, perturbation theory with a field and Allen–Feldman sums in our DFT code (102 atoms): 395 s on 16 vCPUs (AMD EPYC)."]}